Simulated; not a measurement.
{"step": "PF2O* → PFO* + F*", "face": "Ru(0001)", "about": "Part of a network of reactions for the thermal atomic layer deposition of Ru on itself. The slab was cut from the crystal at rev-vdW-DF2's lattice (a = 2.711, c = 4.276 Å), and is 6.4 Å thick, with its lowest 50% of atoms held. In rev-vdW-DF2's tests of this slab with Cl, CO and an adatom, a finer k-mesh than the energies' moved an energy of adsorption by up to 0.01 eV (0.5%), a wider cell (where the site was the same) by 0.01 eV (0.6%), and more held layers by 0.07 eV (3.3%), where the percentages are of those energies' mean size.", "method": "Plane-wave PAW DFT in our DFT code. rev-vdW-DF2 made the structures and vibrations, from starts that learned potentials proposed, and r²SCAN+rVV10, optB88-vdW and RPBE are single points on those structures. optB88-vdW is close kin to rev-vdW-DF2, so their agreement shows little, and RPBE has no dispersion, so it binds large fragments too weakly. A star marks what is adsorbed. Each fragment is alone in its cell on a clean face, where a film that grows is crowded and rough. Energies are electronic, with no zero-point energy unless they say so. The slab is Ru64, with its lowest 32 atoms held, in a cell of 1.02 nm² by 22.5 Å, with a dipole correction. Its k-mesh is 2×2 shifted for structures and 3×3 shifted for energies, which are extrapolated from a Gaussian smearing of 0.2 eV. Each energy had a search for lower electronic states. rev-vdW-DF2's also tested for a magnet, and the other methods have spin only where it found one. Wavenumbers are with the slab held still, so by the reduced mass the stretch of a bond to one of its atoms is too low, by up to about half where that atom is much the lighter. Reactants and products are each at their lowest found, and apart, from runs that aren't among those timed here. Atoms count as bonded within 1.22 times the sum of their covalent radii plus 0.1 Å, and hollows of different stacking aren't told apart.", "search": "The learned potential PET-MAD began 18 scans and 40 guesses with the bonds half made, and refined the lowest, which it also tried at 24 other places. Another learned potential climbed from 32 copies of the lowest tops. DFT tried 3 of the lowest paths, and a lower one may exist. Moves between sites and conformers are taken to be faster than the step. One calculator jumped between all these structures, which is the likely cause of any warning on its trajectory's energy.", "known_errors": ["Against 15 barriers of small molecules on Ru, Rh, Ir and NiAl, derived from measurements (three are those of functionals that match molecular beams, one of them RPBE), the mean absolute error was 0.41 eV (46% of the mean size) in rev-vdW-DF2, 0.50 (55%) in r²SCAN+rVV10, 0.35 (39%) in optB88-vdW and 0.16 (18%) in RPBE. On average rev-vdW-DF2 put the 7 from the gas 0.56 eV (77%) too low, the 5 splittings on the surface 0.29 eV (31%) too low and the 3 recombinations 0.28 eV (22%) too high. In rev-vdW-DF2, 29 differences between them of over 0.2 eV (0.87 on average) were 58% off, and 86% had the right sign. So rev-vdW-DF2 missed our pass mark (0.2 eV and 25%, with differences under 50% off and 85% right in sign). RPBE met it. Trends between faces are barely tested. No measured case had a halogen, a precursor or a large ligand, or was on Mo or a silicide.", "A random 162 steps were searched again on PET-MAD alone, about three times as hard and from another seed. In rev-vdW-DF2 its top was over 0.1 eV lower (about 14% of a typical barrier) in 24, and that much higher in 11. Only 10 of the lower ones were converged saddles that lead to the products, and those were at most 0.5 eV lower.", "As a test of the program alone, VASP made r²SCAN+rVV10 single points on the same structures for 1099 steps of smaller fragments without spin. Its barriers differed from our DFT code's by a mean 0.004 eV (0.6% of their mean size), and by at most 0.03."], "outcome": "The top is a saddle that was converged on DFT's forces, with a negative curvature along its mode. DFT relaxations from its two sides gave the structures before and after it. Those could stop at 0.05 eV/Å, so either may be a shelf and no true minimum.", "top_above_the_reactants_eV": {"rev-vdW-DF2": 0.86, "r²SCAN+rVV10": 0.97, "optB88-vdW": 0.85, "RPBE": 0.9, "range": "0.12 eV, 13% of their mean size (0.12 eV without RPBE)"}, "reaction_energy_eV": {"rev-vdW-DF2": 0.16, "r²SCAN+rVV10": 0.16, "optB88-vdW": 0.17, "RPBE": 0.22, "range": "0.06 eV, 34% of their mean size (0.01 eV without RPBE)", "signs": "agree"}, "rates": {"about": "By transition-state theory, at kT/h over the highest in free energy of the top and the two sides, with no tunnelling, diffusion or count of equivalent paths. Where two fragments meet, a constant is per site, and is to be multiplied by both coverages. The adsorbate's atoms vibrate harmonically on a rigid slab, with imaginary modes and those under 50 cm⁻¹ raised to that, which understates the entropy of what is loosely bound.", "°C": [200, 300, 400], "forward": {"rev-vdW-DF2_zero_point_change_to_the_top_eV": -0.04, "rev-vdW-DF2_prefactor_over_the_top_at_300_°C_per_s": "9.7e+12", "log10_rate_constant_per_s": {"rev-vdW-DF2": [4.2, 5.8, 6.9], "r²SCAN+rVV10": [3.1, 4.9, 6.1], "optB88-vdW": [4.4, 5.9, 7.0], "RPBE": [3.8, 5.5, 6.6], "range": [1.3, 1.0, 0.9], "range_without_RPBE": [1.3, 1.0, 0.9]}}, "backward": {"rev-vdW-DF2_zero_point_change_to_the_top_eV": 0.0, "rev-vdW-DF2_prefactor_over_the_top_at_300_°C_per_s": "7.0e+12", "log10_rate_constant_per_s": {"rev-vdW-DF2": [5.3, 6.6, 7.6], "r²SCAN+rVV10": [4.2, 5.7, 6.8], "optB88-vdW": [5.6, 6.9, 7.8], "RPBE": [5.6, 6.9, 7.8], "range": [1.4, 1.2, 1.0], "range_without_RPBE": [1.4, 1.2, 1.0]}}}, "in_rev-vdW-DF2": {"apart": {"PF2O*": "O to 2 Ru; P to 3 Ru", "F*": "F to 3 Ru", "PFO*": "O to 1 Ru; P to 3 Ru"}, "along_the_path": {"before": {"eV_against_the_top_on_the_structures_mesh": -0.84, "parting_P2–F4_Å": 1.59, "bonded": "O to 1 Ru; P to 2 Ru"}, "top": {"eV_against_the_top_on_the_structures_mesh": 0.0, "parting_P2–F4_Å": 2.55, "bonded": "O to 1 Ru; P to 3 Ru; F to 1 Ru"}, "after": {"eV_against_the_top_on_the_structures_mesh": -0.52, "parting_P2–F4_Å": 3.66, "bonded": "O to 1 Ru; P to 3 Ru; F to 1 Ru"}}, "at_the_top": {"bonds_to_the_slab_Å": {"O1–Ru(s)": [2.19], "P2–Ru(s)": [2.19, 2.69, 2.97], "F4–Ru(s)": [2.0]}, "own_bonds_Å": {"O1–P2": 1.53, "P2–F3": 1.58}, "bader_charge_e": -0.8, "bader_charges_e": {"O1": -1.29, "P2": 1.91, "F3": -0.78, "F4": -0.63}, "work_function_eV": {"clean": 5.3, "with_it": 5.68}, "d_band_centre_of_the_bonded_atoms_when_clean_eV": -1.46, "largest_move_of_a_slab_atom_Å": 0.06, "wavenumbers_cm-1": "148i 74 91 117 130 183 219 286 425 468 825 1019", "structure_Å": "O1 0.00 0.00 2.17; P2 0.77 -1.31 1.98; F3 0.98 -1.89 3.44; F4 2.82 0.20 2.02; Ru(s) 0.01 0.36 0.01; Ru(s) -1.33 -2.06 0.02; Ru(s) 1.42 -2.06 0.04; Ru(s) 2.79 0.32 0.03"}}, "run_times": ["a search for a fragment's poses with the learned potential PET-MAD (68 atoms): 348 s on 16 vCPUs (AMD EPYC).", "a search for a step's saddles with the learned potential PET-MAD (68 atoms): 471 s on 16 vCPUs (AMD EPYC).", "rev-vdW-DF2 search for a saddle and its ends in our DFT code, with the learned potential PET-MAD choosing the steps, 2 runs (68 atoms): 647 to 657 s each on 16 vCPUs (AMD EPYC).", "rev-vdW-DF2 relaxation of a slab in our DFT code (64 atoms): 29 s on 16 vCPUs (AMD EPYC).", "rev-vdW-DF2 single point on a slab in our DFT code, with a search for lower electronic states, 3 runs (64 to 68 atoms): 16 to 310 s each on 16 vCPUs (AMD EPYC).", "r²SCAN+rVV10 single point on a slab in our DFT code, with a search for lower electronic states, 2 runs (64 to 68 atoms): 130 to 207 s each on 16 vCPUs (AMD EPYC).", "optB88-vdW single point on a slab in our DFT code, with a search for lower electronic states, 2 runs (64 to 68 atoms): 32 to 58 s each on 16 vCPUs (AMD EPYC).", "RPBE single point on a slab in our DFT code, with a search for lower electronic states, 2 runs (64 to 68 atoms): 24 to 59 s each on 16 vCPUs (AMD EPYC).", "searches for saddles and their ends with a learned potential, and not DFT (68 atoms): 13 s on one shared H100.", "rev-vdW-DF2 force constants of an adsorbate by finite differences in our DFT code (68 atoms): 406 s on 16 vCPUs (AMD EPYC)."]}